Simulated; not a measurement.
{"formula": "Sr2MgZn4Si3", "space_group": "P-4m2", "property": "relaxed structure and formation energy", "method": {"name": "r²SCAN", "program": "dft", "known_error": "On alloys and other crystals with few anions or none in our tests, it missed measured formation enthalpies by 0.05 eV per atom and volumes by 1.5% on average. Its competing phases and elements may have used any of our builds. Put on one zero, their energies agreed within 0.13 meV per atom in nine of ten, but about one magnetic run in fifty ended in another state."}, "notes": ["A learned potential took the relaxation's first steps, and DFT finished it. No distortion of lower symmetry was looked for, except any that an order of spins or orbitals brings, so the crystal may be unstable against one.", "The hull is built from a list of measured and predicted phases of these elements, in the same method. Most of those were relaxed by a learned potential and then loosely by DFT, which in a few left the potential's cell as it was.", "The states at the Fermi level are averaged over about 0.1 eV.", "A label such as Zn1 counts that element's sites, in the structure's order.", "Our list of phases has no other structure of this formula, so none was compared."], "structure": {"cell": {"a": 4.254, "c": 10.903}, "sites": [["Sr", "2g", 0, 0.5, 0.2638], ["Mg", "1a", 0, 0, 0], ["Zn", "1c", 0.5, 0.5, 0.5], ["Zn", "1d", 0, 0, 0.5], ["Zn", "2g", 0, 0.5, 0.8563], ["Si", "1b", 0.5, 0.5, 0], ["Si", "2g", 0, 0.5, 0.6298]], "relaxed_in": "r²SCAN", "before_relaxation": {"source": "a calculated one from the Alexandria database", "space_group": "P-4m2", "cell": {"a": 4.283, "c": 11.007}, "sites": [["Sr", "2g", 0, 0.5, 0.2636], ["Mg", "1a", 0, 0, 0], ["Zn", "1c", 0.5, 0.5, 0.5], ["Zn", "1d", 0, 0, 0.5], ["Zn", "2g", 0, 0.5, 0.8561], ["Si", "1b", 0.5, 0.5, 0], ["Si", "2g", 0, 0.5, 0.6298]]}}, "values": {"formation_energy_eV_per_atom": -0.331, "energy_above_hull_meV_per_atom": 44, "cohesive_energy_eV_per_atom": 2.85, "band_gap_eV": 0.0, "states_at_fermi_level_per_eV_per_atom": 0.25, "unenhanced_sommerfeld_coefficient_mJ_per_K2_per_mol_of_atoms": 0.58, "density_g_per_cm3": 4.59, "volume_Å3_per_atom": 19.73, "magnetic_order": "none", "dimensions_of_bonding": 3, "is_polar": false, "nearest_neighbours_Å": {"Zn–Si": 2.47, "Mg–Zn": 2.64, "Sr–Si": 3.22}, "neighbours": {"Sr": "6 Si (4 at 3.22 and 2 at 3.58 Å), 8 Zn (4 at 3.28 and 4 at 3.34 Å) and 2 Mg at 3.58 Å [1 more Si at 3.99 Å]", "Mg": "4 Zn at 2.64 Å, 4 Si at 3.01 Å and 4 Sr at 3.58 Å [distorted cuboctahedron]", "Zn1 and Zn2": "4 Si at 2.55 Å, 4 Zn at 3.01 Å and 4 Sr at 3.34 Å", "Zn3": "3 Si (1 at 2.47 and 2 at 2.64 Å), 2 Mg at 2.64 Å and 4 Sr at 3.28 Å", "Si1": "4 Zn at 2.64 Å, 4 Mg at 3.01 Å and 4 Sr at 3.58 Å [distorted cuboctahedron]", "Si2": "5 Zn (1 at 2.47 and 4 at 2.55 Å) and 4 Sr at 3.22 Å"}, "lowest_mixture_of_other_formulas": [{"formula": "Sr3Zn2Si4", "space_group": "C2/m", "share_of_atoms": 0.492, "formation_energy_eV_per_atom": -0.518, "structure_is_from": "Alexandria"}, {"formula": "Sr4Zn51", "space_group": "R-3", "share_of_atoms": 0.28, "formation_energy_eV_per_atom": -0.219, "structure_is_from": "the Materials Project"}, {"formula": "Mg2Si", "space_group": "Fm-3m", "share_of_atoms": 0.15, "formation_energy_eV_per_atom": -0.204, "structure_is_from": "the Materials Project"}, {"formula": "SrZn2Si2", "space_group": "I4/mmm", "share_of_atoms": 0.078, "formation_energy_eV_per_atom": -0.361, "structure_is_by_analogy": true}], "energy_above_that_mixture_meV_per_atom": 44}, "notes_on_the_results": {"notes": ["The formation energy is relative to fcc Sr (ferromagnetic in r²SCAN, unlike the real metal; the moments lower that metal by about 8 meV per Sr atom), hcp Mg, hcp Zn and diamond Si.", "No lower state came from starting with parallel spins.", "Its electrons could fill whole bands, but these overlap the next by at least 1.59 eV."]}, "run_times": {"relaxation_and_ground_state": ["The learned potential PET-MAD, first guess at the structure, which DFT may not use (10 atoms): 14 s on 4 vCPUs (AMD EPYC).", "r²SCAN single point, 5 runs (10 atoms): from 10 s (192 k-points, light settings) to 18 s (432 k-points) on 4 vCPUs (AMD EPYC), summing to 71 s.", "r²SCAN relaxation (10 atoms, 196 k-points, 6 steps): 24 s on 4 vCPUs (AMD EPYC).", "r²SCAN single point with band energies (10 atoms, 256 k-points, bands at 130 k-points): 11 s on 16 vCPUs (AMD EPYC).", "Together these used 10 vCPU-minutes."]}}